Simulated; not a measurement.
{"formula": "CaAsSe3", "space_group": "P2_1/c", "property": "electric field gradients and quadrupole couplings", "method": {"name": "r²SCAN+rVV10", "program": "dft", "known_error": "In our tests on 74 crystals, 83 quadrupole couplings of various elements lay typically 10% from the measured ones, and within 25% four times in five, though small ones can be far off."}, "notes": ["The gradients are for atoms at rest. Vzz is the tensor's principal value of largest size. A coupling is the size of eQVzz/h, for the isotope's tabulated quadrupole moment Q (Stone, IAEA, INDC(NDS)-0833, 2021). A site's number counts its element's sites in the structure's order.", "The remaining notes are on the crystal's structure and ground state.", "The gap in r²SCAN+rVV10 is typically 20 to 30% too narrow, by our tests."], "caution": "Some of these results are doubtful; see the notes after them.", "values": {"sites": {"Ca": {"Vzz_1e21_V_per_m2": -1.46, "asymmetry": 0.86, "isotope": "43Ca", "quadrupole_coupling_size_MHz": 1.44, "highest_NQR_line_MHz": 0.283}, "As": {"Vzz_1e21_V_per_m2": -0.65, "asymmetry": 0.99, "isotope": "75As", "quadrupole_coupling_size_MHz": 4.88, "highest_NQR_line_MHz": 2.81}, "Se1": {"Vzz_1e21_V_per_m2": 49.3, "asymmetry": 0.01}, "Se2": {"Vzz_1e21_V_per_m2": 48.5, "asymmetry": 0.13}, "Se3": {"Vzz_1e21_V_per_m2": 51.0, "asymmetry": 0.12}}}, "structure": {"cell": {"a": 6.979, "b": 7.603, "c": 11.728, "beta": 123.74}, "sites": [["Ca", "4e", 0.2126, 0.1159, 0.2535], ["As", "4e", 0.1427, 0.6128, 0.0697], ["Se", "4e", 0.0978, 0.1782, 0.932], ["Se", "4e", 0.2845, 0.7116, 0.9442], ["Se", "4e", 0.41, 0.0214, 0.7753]], "relaxed_in": "r²SCAN+rVV10", "starting_structure": "a calculated one from the Alexandria database"}, "ground_state": {"method": "r²SCAN+rVV10", "program": "dft", "energy_above_hull_meV_per_atom": 69, "magnetic_order": "none"}, "notes_on_the_results": {"notes": ["By Löwdin's projections, As's p orbital along the axis of Vzz holds 0.99 electrons, and the two across it 0.99 each on average. These counts move charge from anions to cations, so they compare only between sites with like neighbours, and to about 0.03 electron. In our tests an imbalance of under 0.2 electron followed the gradient poorly.", "Where the asymmetry is near 1, Vzz's sign and axis say little."]}, "run_times": {"this_property": ["r²SCAN+rVV10 single point with electric field gradients (20 atoms, 72 k-points): 21 s on 16 vCPUs (Intel Xeon).", "r²SCAN+rVV10 single point (20 atoms, 72 k-points): 30 s on 16 vCPUs (Intel Xeon).", "Together these used 14 vCPU-minutes."]}}